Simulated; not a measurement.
{"formula": "CaNbVO6", "space_group": "P-31c", "property": "band gap", "method": {"name": "HSE06, without phonons or spin–orbit coupling, but for the values that name the coupling", "program": "dft", "known_error": "In our tests on 25 oxides of early transition metals to which it gave 2 to 4 eV, HSE06 missed the measured gap, mostly an edge of absorption, by 0.4 eV on average, and was usually too wide."}, "notes": ["HSE06's band edges were sought on its k-mesh, at points where the ground state's bands lie at or near their edges, and where its own levels pointed to a narrower gap. So a place that symmetry doesn't fix is usually taken from those bands, and is only rough.", "Coordinates of k are in the reciprocal axes of the conventional cell."], "structure": {"cell": {"a": 5.1, "c": 9.973}, "sites": [["Ca", "2b", 0, 0, 0], ["Nb", "2c", "1/3", "2/3", 0.25], ["V", "2d", "2/3", "1/3", 0.25], ["O", "12i", 0.0154, 0.3804, 0.644]], "relaxed_in": "r²SCAN", "starting_structure": "a calculated one from the Alexandria database"}, "values": {"band_gap_eV": 3.58, "gap_type": "indirect", "valence_top_at": "near k = (0.37, 0, 0)", "conduction_bottom_at": "near k = (0.33, 0.33, 0.33)", "least_direct_gap_eV": 3.68, "least_direct_gap_at": "Γ", "band_gap_with_spin_orbit_eV": 3.57}, "ground_state": {"method": "r²SCAN", "program": "dft", "energy_above_hull_meV_per_atom": 85, "band_gap_eV": 2.45, "magnetic_order": "none"}, "notes_on_the_results": {"notes": ["The gap with spin–orbit coupling is HSE06's, less the 0.01 eV that the coupling takes from the gap in r²SCAN on this structure."]}, "run_times": {"this_property": ["HSE06 single point with band energies (18 atoms, 48 k-points, bands at 4 k-points): 26 s on 16 vCPUs (AMD EPYC).", "r²SCAN+SOC single point with band energies (18 atoms, 48 k-points, with a search for the band edges over many further k-points): 16 s on 16 vCPUs (AMD EPYC).", "Together these used 11 vCPU-minutes.", "Of these, the runs added for a study of the band edges with spin–orbit coupling (methods run: r²SCAN+SOC) used 4.3 vCPU-minutes.", "A calculation may also rest on runs that weren't added for it."]}}